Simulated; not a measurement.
{"formula": "Ba2Ca6Pt", "space_group": "Fm-3m", "property": "orbital make-up of the electronic states", "method": {"name": "r²SCAN, with Löwdin's projections of the states", "program": "our DFT code", "known_error": "In our tests on 61 crystals, our DFT code and VASP agreed within 0.05 eV on a centre and 1 point on a share nine times in ten, but another choice of orbitals often changes a share by 10 to 60% of itself, and typically moves a centre by 0.1 eV, or by 0.3 for an early metal's d and 0.7 for a metal's p."}, "notes": ["Our DFT code projects the states on free atoms' orbitals, made orthogonal by Löwdin's method, and our own script averages over energy, so counts and shares are approximate.", "A shell's centre is the mean energy of the middle 80% of its filled states, over all its element's atoms, and its marks are the means around their 10% and 90% points. Its count includes its share of the bonds, so a formally empty shell has one too.", "Energies are from the Fermi level, and states are counted down to −12 eV, or −17 for Ba 5p. A shell may have gaps between its marks, so its centre is a mean and needn't be a level. Weight in a distant band can pull a mark far out, and the centre too.", "Densities of states are of both spins, and are converged to about 5%, except beside narrow peaks and in dips. Those at the Fermi level are averaged over about 0.1 eV, so beside a steep edge they take in its tail.", "The rest of the states lies in shells that aren't named, such as most elements' outer s, or in no orbital, as between the atoms. Most metals' empty p shells aren't projected on, so their neighbours' counts and shares take in part of that weight.", "The empty d shells of Ba and Ca are projected on for the shares, and not for the counts.", "The d shells of Ba and Ca are wide enough to take in part of the neighbours' states, so their weight at the Fermi level can be too high.", "These states are calculated without spin–orbit coupling, which would split Ba 5p and Pt 5d."], "caution": "The crystal's structure or ground state is in some doubt; see the notes after the results.", "structure": {"cell": {"a": 11.628}, "sites": [["Ba", "8c", 0.25, 0.25, 0.25], ["Ca", "24e", 0.2438, 0, 0], ["Pt", "4a", 0, 0, 0]], "relaxed_in": "r²SCAN", "starting_structure": "a calculated one from the Alexandria database"}, "values": {"filled_shells": {"Ba 5p": {"electrons_per_atom": 6.0, "centre_eV": -14.54, "lower_mark_eV": -14.6, "upper_mark_eV": -14.5}, "Pt 5d": {"electrons_per_atom": 9.5, "centre_eV": -3.28, "lower_mark_eV": -3.3, "upper_mark_eV": -3.2}}, "states_at_the_fermi_level_per_eV_per_atom": 0.75, "mean_states_per_eV_per_atom_in_ranges_from_the_fermi_level": {"−1.5 to 0 eV": 0.75, "−0.3 to 0 eV": 0.83, "0 to 0.3 eV": 1.11, "0 to 1.5 eV": 1.26}, "shares_at_the_fermi_level_percent": {"Ca 3d": 37, "Ba 5d": 36, "the rest": 26}, "states_at_the_fermi_level_per_eV_per_atom_of_its_element": {"Ba 5d": 1.22, "Ca 3d": 0.42, "Pt 5d": 0.033}}, "ground_state": {"method": "r²SCAN", "program": "our DFT code", "energy_above_hull_meV_per_atom": 15, "magnetic_order": "ferromagnetic"}, "notes_on_the_results": {"notes": ["Within 1.5 eV of the Fermi level the density of states, per eV and atom and averaged over about 0.1 eV, is highest (1.83) at the upper end of that range. Within 1.5 eV of the Fermi level it is lowest (0.53) at the lower end of that range.", "The remaining notes are on the crystal's structure and ground state.", "DFT often gives a metal weak moments that the real one lacks, so this one's may not be real."]}, "run_times": {"this_property": ["Our DFT code, r²SCAN single point with density of states, 2 runs (9 atoms, 6×6×6 k-mesh, 10×10×10 k-mesh for the density of states, spin-polarised): 34 to 37 s each on 16 vCPUs (AMD EPYC).", "Of these, the runs added for the analysis of the shells (methods run: r²SCAN) used 9.9 vCPU-minutes.", "Of these, the runs added for the analysis of the Fermi level (methods run: r²SCAN) used 9.1 vCPU-minutes.", "A calculation may also rest on runs that weren't added for it."]}}